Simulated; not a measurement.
{"formula": "BaGaTaO5", "space_group": "C2/c", "property": "band gap", "method": {"name": "HSE06, without phonons or spin–orbit coupling, but for the values that name the coupling", "program": "dft"}, "notes": ["HSE06's band edges were sought on its k-mesh, at points where the ground state's bands lie at or near their edges, and where its own levels pointed to a narrower gap. So a place that symmetry doesn't fix is usually taken from those bands, and is only rough.", "The change that spin–orbit coupling makes to the gap is from HSE06 made self-consistent with it.", "Coordinates of k are in the reciprocal axes of the conventional cell."], "values": {"band_gap_eV": 5.03, "gap_type": "indirect", "valence_top_at": "near k = (0.33, 0, −0.11)", "conduction_bottom_at": "Γ", "least_direct_gap_eV": 5.11, "least_direct_gap_at": "Γ", "band_gap_with_spin_orbit_eV": 5.01, "least_direct_gap_with_spin_orbit_eV": 5.08}, "structure": {"cell": {"a": 7.081, "b": 9.457, "c": 7.555, "beta": 113.88}, "sites": [["Ba", "4e", 0, 0.3316, 0.25], ["Ga", "4e", 0, 0.6895, 0.25], ["Ta", "4a", 0, 0, 0], ["O", "4e", 0, 0.0544, 0.25], ["O", "8f", 0.0888, 0.1967, 0.599], ["O", "8f", 0.2074, 0.4324, 0.9063]], "relaxed_in": "r²SCAN", "starting_structure": "a calculated one from the Alexandria database"}, "ground_state": {"method": "r²SCAN", "program": "dft", "energy_above_hull_meV_per_atom": 19, "band_gap_eV": 3.96, "band_gap_with_spin_orbit_eV": 3.93, "magnetic_order": "none"}, "notes_on_the_results": {"notes": ["At their nearest, the two edges' k-points lie 0.30 Å⁻¹ apart."], "on_the_method": {"known_error": "In our tests on 35 oxides of early transition metals to which it gave over 4 eV, HSE06's gap was always wider than the measured one, mostly an edge of absorption, by 1.0 eV on average."}}, "run_times": {"this_property": ["HSE06 single point with band energies, 2 runs (16 atoms): 25 s (24 k-points, bands at 3 k-points) and 35 s (3×3×3 k-mesh, bands at 1 k-point) on 16 vCPUs (AMD EPYC).", "HSE06+SOC single point with band energies (16 atoms, 3×3×3 k-mesh, bands at 1 k-point): 2.5 min on 16 vCPUs (AMD EPYC).", "Together these used 55 vCPU-minutes."]}}